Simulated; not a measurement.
{"formula": "BeO", "crystal": "BeO", "space_group": "P6_3mc", "property": "how much a point defect lowers the lattice thermal conductivity", "of": {"defect": "F on O's site", "site": "2b (0.3333, 0.6667, 0.3779)", "charge": 1, "unpaired_electrons": 0, "guest's_distance_from_that_site_in_r²SCAN_Å": 0.01, "masses_amu": {"F": 19.0, "O": 16.0}, "1e20_per_cm3_as_percent_of_the_atoms": 0.069}, "series": ["Defects on O's site in BeO, at a charge of +1, as scatterers of heat", "F on O's site in BeO, at each charge, as a scatterer of heat", "F on O's site in different crystals, at a charge of +1, as a scatterer of heat"], "method": {"programs": "VASP 6.6.1 for the forces, phono3py 4.13 for three-phonon scattering and the Boltzmann equation, FourPhonon 1.3 for four-phonon scattering, and our own scripts for the sum over the three lowest branches, isotope scattering (by Tamura's formula), relaxations, force constants and T-matrix", "steps": ["The defect's spin and starting structure were taken from a separate search of ours in VASP, among several structures. By that search's energies in r²SCAN, set against HSE06's band edges, this is its stable charge for Fermi levels from 0 to 7.98 eV above the valence-band top, in a gap of 9.56 eV.", "It was relaxed in r²SCAN in supercells of 72 and 192 sites, and from r²SCAN's structure in HSE06 and in PBEsol in 72, each at that method's own lattice constants, in a uniform background charge. Since one k-point can distort a defect in the small supercell, r²SCAN relaxed it there with 3 symmetric ones, and the force that one alone then leaves was taken out of the other two methods' relaxations. Its distances and stretching constants are given for the large supercell in r²SCAN, and for the small one in the other two.", "In each of those, force constants were calculated for the guest and its first neighbours, and for any far-moved or spin-bearing atoms and their neighbours, by moves of ±0.02 Å, with symmetry used for equivalent atoms. In r²SCAN's small supercell that was done for the nearest 18 atoms, out to about the second neighbours, and every method takes the outer ones' part from there. HSE06 and PBEsol take the change from the small supercell to the large one from r²SCAN. Further out, to about 7 Å, the change in the force constants comes from the defect's strain and the pure crystal's third-order constants.", "Each phonon's rate of scattering is the T-matrix's, which holds to all orders for one defect in an endless crystal (after Mingo and others, 2010). It's averaged over the defect's orientations, multiplied by the concentration, and added to the phonon's other rates. A rate that is given for a frequency is a weighted mean over the phonons within about 12% of it, each scaled to it as the fourth power (or within about 20% and as the square, for the pure crystal's). So near a sharp resonance it can be far from the rate at that very frequency. Mass and bonds interfere, so their separate parts don't add up to the whole. A resonance here is a frequency at which one scattering channel's phase shift rises through an odd multiple of π/2, where that channel scatters as strongly as it can. It may be sharp or very broad, and is counted only if the shift goes on by at least 0.1π before it falls back. The shifts are found with the crystal's spectrum smoothed over about 0.2% of its highest frequency, so a resonance that needs a sharper feature of that spectrum, such as a flat band's edge, isn't counted. In 200 tests on coarser grids of frequencies and wavevectors, 96% gave the same result within 3%. In the others the lowest resonance moved by up to 60%, or was found on only one grid.", "The pure crystal was relaxed in each method, at 0 K and with no thermal expansion. HSE06's was relaxed in r²SCAN with the hybrid's change in the forces and stress added, as found in a supercell of 72 atoms.", "Its harmonic force constants come from moving each atom by ±0.02 Å, in r²SCAN in a supercell of 192 atoms. HSE06's and PBEsol's are those, plus the method's own difference from r²SCAN in 72 atoms. Each supercell has one k-point, away from Γ, and a cutoff of 420 eV. The dipoles' long-range part has VASP's Born charges in PBEsol, and the electronic permittivity in r²SCAN from our DFT code. It's multiplied by 0.97 in HSE06 and 0.87 in PBEsol, as fitted to their distant force constants.", "Its third- and fourth-order constants were fitted to the forces in small, randomly shaken supercells, in r²SCAN and in PBEsol. HSE06 has no fit of its own. It takes r²SCAN's, with the third order multiplied by 1.06, the ratio of the two methods' cubic forces in one shaken supercell.", "The conductivity is the lattice's alone, with three-phonon, four-phonon and natural isotope scattering, and is a mean over directions unless one is named. Relaxation times were summed over a mesh of 10,625 wavevectors, except in the three lowest branches, which our own script summed over 6,000 distinct ones that crowd towards Γ. There the three- and four-phonon rates are interpolated, with the three-phonon ones near Γ calculated on meshes two and four times as fine. For longer waves than were calculated, both are taken to fall as the square of the frequency. What the full solution of the Boltzmann equation adds to the relaxation times' result was taken from a mesh of 2,025 wavevectors, and the tunnelling between branches was added."], "known_error": "This method missed our pass mark against measurements at 300 K. For 11 impurities that give few free carriers, r²SCAN's added thermal resistivity is typically off by a factor of 1.6, either way, where the mark was 1.5. The worst three are off by 2.5 to 3, and the conductivity itself typically by 22%. Of 21 pairs of their samples that differ clearly, 15 are in the right order. A twelfth impurity gave no result. No oxide is in that check. It's much worse for dopants that give free carriers. For five in Si, 3C-SiC and GaN, the measured added resistivity is typically four times r²SCAN's, and can be far more, probably because the carriers' own scattering is left out. So these values aren't those of a crystal with that many free carriers. The change in the force constants is cut off beyond the nearest atoms, in every method alike. Against r²SCAN's own forces for a frozen sound wave, on ten dopants, that put the bonds' part of the scattering off by about 10% in the middle of the acoustic band, and by a typical factor of 1.5 (2.7 at worst) at the lowest frequencies tested, either way. Against published calculations of 12 defects, r²SCAN's added resistivity is within 40% for nine. For three shallow dopants it's about two to four times smaller than theirs, which we haven't explained."}, "results": {"r²SCAN": {"mean_conductivity_at_300_K_without_free_carriers_W_per_m_K": {"pure": 348, "1e17 per cm³": 348, "1e18 per cm³": 346, "1e19 per cm³": 328, "1e20 per cm³": 231, "1e21 per cm³": 96.7}, "defects_per_cm3_that_lower_it_by": {"a tenth": 1.9e+19, "half": 2.3e+20}, "with_1e20_defects_per_cm3": {"fall_at_300_K_percent": 34, "added_thermal_resistivity_at_300_K_m_K_per_kW": 1.5, "conductivity_at_300_K_with_part_of_the_scattering_W_per_m_K": {"the change of mass alone": 338, "the change of the bonds alone": 238}, "other_conductivities_W_per_m_K": {"across c, at 300 K": {"pure": 346, "with_defects": 228}, "along c, at 300 K": {"pure": 353, "with_defects": 236}, "at 200 K": {"pure": 692, "with_defects": 365}, "at 400 K": {"pure": 228, "with_defects": 172}, "at 600 K": {"pure": 131, "with_defects": 112}, "with boundaries that limit free paths to 20 nm, at 300 K": {"pure": 55.0, "with_defects": 47.9}, "with boundaries that limit free paths to 100 nm, at 300 K": {"pure": 155, "with_defects": 113}, "with boundaries that limit free paths to 1000 nm, at 300 K": {"pure": 291, "with_defects": 190}}, "below_which_half_of_the_heat_is_carried_by_relaxation_times_at_300_K": {"frequency_THz": {"pure": 11}, "free_path_nm": {"pure": 87}}, "mean_scattering_rates_of_phonons_at_300_K_per_ns": {"3 THz": {"by_the_defects": 0.21, "by_their_mass_alone": 0.0054, "by_their_bonds_alone": 0.2, "in_the_pure_crystal": 11}, "4 THz": {"by_the_defects": 0.75, "by_their_mass_alone": 0.018, "by_their_bonds_alone": 0.7, "in_the_pure_crystal": 22}, "6 THz": {"by_the_defects": 9.9, "by_their_mass_alone": 0.1, "by_their_bonds_alone": 7.5, "in_the_pure_crystal": 56}, "8 THz": {"by_the_defects": 47, "by_their_mass_alone": 0.4, "by_their_bonds_alone": 47, "in_the_pure_crystal": 85}, "12 THz": {"by_the_defects": 58, "by_their_mass_alone": 3.3, "by_their_bonds_alone": 53, "in_the_pure_crystal": 73}, "16 THz": {"by_the_defects": 46, "by_their_mass_alone": 3.9, "by_their_bonds_alone": 43, "in_the_pure_crystal": 89}}}, "lowest_resonance": {"frequency_THz": 7.1}, "the_guest's_neighbours": [{"to": "3 Be", "distance_Å": 1.81, "stretching_constant_eV_per_Å2": -1.1}, {"to": "1 Be", "distance_Å": 1.89, "stretching_constant_eV_per_Å2": -2.1}], "O's_neighbours_in_the_pure_crystal": [{"to": "3 Be", "distance_Å": 1.64, "stretching_constant_eV_per_Å2": 5.0}, {"to": "1 Be", "distance_Å": 1.65, "stretching_constant_eV_per_Å2": 4.6}], "principal_stiffnesses_against_moving_that_atom_alone_eV_per_Å2": {"F": [8.2, 8.5, 8.5], "O in the pure crystal": [20.6, 20.6, 20.6]}}, "HSE06": {"mean_conductivity_at_300_K_without_free_carriers_W_per_m_K": {"pure": 377, "1e17 per cm³": 377, "1e18 per cm³": 375, "1e19 per cm³": 355, "1e20 per cm³": 247, "1e21 per cm³": 102}, "defects_per_cm3_that_lower_it_by": {"a tenth": 1.8e+19, "half": 2.2e+20}, "with_1e20_defects_per_cm3": {"fall_at_300_K_percent": 34, "added_thermal_resistivity_at_300_K_m_K_per_kW": 1.4, "conductivity_at_300_K_with_part_of_the_scattering_W_per_m_K": {"the change of mass alone": 366, "the change of the bonds alone": 256}, "other_conductivities_W_per_m_K": {"across c, at 300 K": {"pure": 374, "with_defects": 244}, "along c, at 300 K": {"pure": 385, "with_defects": 253}, "at 200 K": {"pure": 749, "with_defects": 391}, "at 400 K": {"pure": 249, "with_defects": 186}, "at 600 K": {"pure": 146, "with_defects": 122}, "with boundaries that limit free paths to 20 nm, at 300 K": {"pure": 56.8, "with_defects": 49.5}, "with boundaries that limit free paths to 100 nm, at 300 K": {"pure": 162, "with_defects": 119}, "with boundaries that limit free paths to 1000 nm, at 300 K": {"pure": 312, "with_defects": 201}}, "below_which_half_of_the_heat_is_carried_by_relaxation_times_at_300_K": {"frequency_THz": {"pure": 11}, "free_path_nm": {"pure": 92}}, "mean_scattering_rates_of_phonons_at_300_K_per_ns": {"3 THz": {"by_the_defects": 0.22, "by_their_mass_alone": 0.0052, "by_their_bonds_alone": 0.21, "in_the_pure_crystal": 12}, "4 THz": {"by_the_defects": 0.78, "by_their_mass_alone": 0.017, "by_their_bonds_alone": 0.73, "in_the_pure_crystal": 22}, "6 THz": {"by_the_defects": 15, "by_their_mass_alone": 0.098, "by_their_bonds_alone": 10, "in_the_pure_crystal": 51}, "8 THz": {"by_the_defects": 39, "by_their_mass_alone": 0.39, "by_their_bonds_alone": 35, "in_the_pure_crystal": 75}, "12 THz": {"by_the_defects": 59, "by_their_mass_alone": 3.2, "by_their_bonds_alone": 54, "in_the_pure_crystal": 73}, "16 THz": {"by_the_defects": 45, "by_their_mass_alone": 3.7, "by_their_bonds_alone": 42, "in_the_pure_crystal": 85}}}, "lowest_resonance": {"frequency_THz": 6.8}, "the_guest's_neighbours": [{"to": "3 Be", "distance_Å": 1.79, "stretching_constant_eV_per_Å2": -1.0}, {"to": "1 Be", "distance_Å": 1.88, "stretching_constant_eV_per_Å2": -2.2}], "O's_neighbours_in_the_pure_crystal": [{"to": "3 Be", "distance_Å": 1.64, "stretching_constant_eV_per_Å2": 5.5}, {"to": "1 Be", "distance_Å": 1.65, "stretching_constant_eV_per_Å2": 5.1}], "principal_stiffnesses_against_moving_that_atom_alone_eV_per_Å2": {"F": [8.2, 8.6, 8.6], "O in the pure crystal": [21.4, 21.4, 21.4]}}, "PBEsol": {"mean_conductivity_at_300_K_without_free_carriers_W_per_m_K": {"pure": 366, "1e17 per cm³": 366, "1e18 per cm³": 364, "1e19 per cm³": 345, "1e20 per cm³": 245, "1e21 per cm³": 106}, "defects_per_cm3_that_lower_it_by": {"a tenth": 1.9e+19, "half": 2.4e+20}, "with_1e20_defects_per_cm3": {"fall_at_300_K_percent": 33, "added_thermal_resistivity_at_300_K_m_K_per_kW": 1.4, "conductivity_at_300_K_with_part_of_the_scattering_W_per_m_K": {"the change of mass alone": 356, "the change of the bonds alone": 253}, "other_conductivities_W_per_m_K": {"across c, at 300 K": {"pure": 362, "with_defects": 241}, "along c, at 300 K": {"pure": 376, "with_defects": 252}, "at 200 K": {"pure": 738, "with_defects": 399}, "at 400 K": {"pure": 241, "with_defects": 181}, "at 600 K": {"pure": 140, "with_defects": 118}, "with boundaries that limit free paths to 20 nm, at 300 K": {"pure": 55.7, "with_defects": 48.4}, "with boundaries that limit free paths to 100 nm, at 300 K": {"pure": 158, "with_defects": 115}, "with boundaries that limit free paths to 1000 nm, at 300 K": {"pure": 301, "with_defects": 196}}, "below_which_half_of_the_heat_is_carried_by_relaxation_times_at_300_K": {"frequency_THz": {"pure": 10}, "free_path_nm": {"pure": 91}}, "mean_scattering_rates_of_phonons_at_300_K_per_ns": {"3 THz": {"by_the_defects": 0.23, "by_their_mass_alone": 0.0059, "by_their_bonds_alone": 0.22, "in_the_pure_crystal": 12}, "4 THz": {"by_the_defects": 0.78, "by_their_mass_alone": 0.019, "by_their_bonds_alone": 0.73, "in_the_pure_crystal": 22}, "6 THz": {"by_the_defects": 7.5, "by_their_mass_alone": 0.11, "by_their_bonds_alone": 6.2, "in_the_pure_crystal": 49}, "8 THz": {"by_the_defects": 53, "by_their_mass_alone": 0.47, "by_their_bonds_alone": 53, "in_the_pure_crystal": 70}, "12 THz": {"by_the_defects": 56, "by_their_mass_alone": 3.1, "by_their_bonds_alone": 53, "in_the_pure_crystal": 74}, "16 THz": {"by_the_defects": 44, "by_their_mass_alone": 3.7, "by_their_bonds_alone": 42, "in_the_pure_crystal": 94}}}, "lowest_resonance": {"frequency_THz": 7.4}, "the_guest's_neighbours": [{"to": "3 Be", "distance_Å": 1.8, "stretching_constant_eV_per_Å2": -0.7}, {"to": "1 Be", "distance_Å": 1.88, "stretching_constant_eV_per_Å2": -1.7}], "O's_neighbours_in_the_pure_crystal": [{"to": "3 Be", "distance_Å": 1.65, "stretching_constant_eV_per_Å2": 5.6}, {"to": "1 Be", "distance_Å": 1.65, "stretching_constant_eV_per_Å2": 5.1}], "principal_stiffnesses_against_moving_that_atom_alone_eV_per_Å2": {"F": [7.9, 8.1, 8.1], "O in the pure crystal": [20.1, 20.1, 20.2]}}}, "agreement": "At 300 K, 1e20 of these defects per cm³ lower the mean conductivity by 34% in r²SCAN, 34% in HSE06 and 33% in PBEsol. So the methods agree closely on the added resistivity, whose largest value is 1.07 times the smallest. Beside that of the O that it replaces, the guest's mean stiffness is 59% lower in r²SCAN, 61% lower in HSE06 and 60% lower in PBEsol. In every method the change of the bonds alone scatters more than that of mass. The lowest resonance is at 7.1 THz in r²SCAN, 6.8 THz in HSE06 and 7.4 THz in PBEsol.", "structure": {"host": {"cell_in_Å": {"r²SCAN": {"a": 2.693, "c": 4.374}, "HSE06": {"a": 2.684, "c": 4.36}, "PBEsol": {"a": 2.694, "c": 4.376}}, "sites_in_r²SCAN": [["Be", "2b", 0.3333, 0.6667, 0.0001], ["O", "2b", 0.3333, 0.6667, 0.3779]], "starting_structure": "a measured one from the Crystallography Open Database"}, "the_guest's_place_in_r²SCAN_as_fractions_of_the_cell": [0.333, 0.666, 0.38], "nearby_atoms_in_r²SCAN_in_Å_from_the_guest_with_x_along_a_and_y_in_the_plane_of_a_and_b": [["F", 0.0, 0.0, 0.0], ["Be", 1.48, -0.86, 0.58], ["Be", 0.0, 1.71, 0.58], ["Be", -1.48, -0.85, 0.58], ["Be", 0.0, 0.0, -1.89], ["O", 1.35, -0.78, 2.17], ["O", 0.0, 1.56, 2.17], ["O", -1.35, -0.78, 2.17], ["O", 1.34, -0.77, -2.2], ["O", -1.34, 2.33, -0.01], ["O", 0.0, 1.55, -2.2], ["O", 1.35, -2.32, -0.01], ["O", 2.69, 0.0, -0.01], ["O", 1.34, 2.33, -0.01], ["O", -2.69, 0.0, -0.01], ["O", -1.34, -0.77, -2.2], ["O", -1.34, -2.32, -0.01], ["Be", 0.0, 0.0, 2.72]]}, "notes": {"on all the methods": ["These values are for this defect alone, spread at random, with no clusters or precipitates. The higher concentrations may be far more than the crystal can dissolve.", "A charged defect comes with free carriers or with other defects that balance its charge, and their own scattering is left out, as is any heat that carriers conduct. For a shallow dopant, the free carriers can scatter more than the dopant does.", "The charge's pull on the ions is included only within the supercell. In 16 tests in r²SCAN, carrying it on to 11 Å by Coulomb's law typically raised the added resistivity by about 10% (from −4 to +21%), so it's probably a little low here, unless other charges screen that pull. The rates at the lowest frequencies typically rose by half, and at most nearly threefold, while some others fell. In 56 more tests it moved the lowest resonance by over 10% in about a tenth, and at most by a factor of two.", "Spin–orbit coupling is left out.", "In r²SCAN, the added resistivity at 1e20 per cm³ changes by 0.88% without the finest mesh of wavevectors, by relaxation times, and by 2.2% if the second neighbours' own force constants come from the strain alone.", "The pure crystal's own force constants and scattering rates were calculated once beforehand, in 112 core-hours, which the runs below leave out.", "VASP prints its BRMIX warning once in a charged cell's first, rough run, since that starts from neutral atoms' density. That one is harmless."]}, "run_times": ["r²SCAN relaxation in VASP (72 atoms): 411 s on 32 vCPUs (AMD EPYC).", "r²SCAN relaxation in VASP, 2 runs (72 to 192 atoms): 68 to 473 s each on 16 vCPUs (AMD EPYC, Intel Xeon).", "r²SCAN force constants in VASP, 3 runs (72 to 192 atoms): 755 to 2,282 s each on 16 vCPUs (AMD EPYC, Intel Xeon).", "the change in the force constants, and the supercell's stability, 4 runs: 1 to 2 s each on 4 vCPUs (AMD EPYC, Intel Xeon).", "the T-matrix, and the Boltzmann equation in phono3py, 3 runs: 206 to 243 s each on 16 vCPUs (AMD EPYC).", "the scattering's phase shifts, for any resonances, 3 runs: 75 to 89 s each on 16 vCPUs (AMD EPYC, Intel Xeon).", "HSE06 relaxation in VASP (72 atoms): 132 s on 16 vCPUs (AMD EPYC).", "HSE06 force constants in VASP (72 atoms): 862 s on 16 vCPUs (AMD EPYC).", "PBEsol relaxation in VASP (72 atoms): 48 s on 16 vCPUs (AMD EPYC).", "PBEsol force constants in VASP (72 atoms): 305 s on 16 vCPUs (Intel Xeon)."]}